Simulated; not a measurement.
{"formula": "Li3Mg2AuO6", "space_group": "C2/m", "property": "effective masses", "method": {"name": "r²SCAN without spin–orbit coupling or phonons, as the bare bands' conductivity masses, averaged over each edge's carriers at 300 K", "program": "The DFT code and BoltzTraP2 26.3.1", "known_error": "We have no test on the edges of a gap that may lie between d levels, whose masses depend strongly on the functional."}, "notes": ["A carrier's mass is the harmonic mean over directions.", "The distance to the next band is the least at one k-point, among the states within 0.1 eV of the edge.", "Spin–orbit coupling on its heavy atoms can change the masses markedly.", "Coordinates of k are in the reciprocal axes of the conventional cell.", "The remaining notes are on the crystal's structure and ground state.", "In our tests on compounds of Rh, Ir, Pd, Pt or Au with oxygen or a halogen, the gap in r²SCAN was typically 30 to 50% narrower than HSE06's, which may itself be too wide."], "values": {"electron_mass_mₑ": 2.1, "electron_masses_by_direction_mₑ": {"at 5° from [101]": 0.98, "along b": 3.5, "at 5° from [10−1]": 8.1}, "electron_density_of_states_mass_mₑ": 3.3, "effective_density_of_conduction_states_at_300_K_per_cm3": 1.5e+20, "conduction_bottom_at": "zone-boundary point k = (0, 1, 0.5)", "distance_to_the_next_conduction_band_eV": 0.21, "hole_mass_mₑ": 2.6, "hole_masses_by_direction_mₑ": {"at 7° from [101]": 1.4, "at 7° from [10−1]": 2.6, "along b": 15}, "hole_density_of_states_mass_mₑ": 5.8, "effective_density_of_valence_states_at_300_K_per_cm3": 3.5e+20, "valence_top_at": "near k = (0.52, 0, −0.55)", "distance_to_the_next_valence_band_eV": 0.17}, "structure": {"cell": {"a": 5.169, "b": 8.963, "c": 5.141, "beta": 109.4}, "sites": [["Li", "2a", 0, 0, 0], ["Li", "4g", 0, 0.3432, 0], ["Mg", "4h", 0, 0.1671, 0.5], ["Au", "2d", 0, 0.5, 0.5], ["O", "4i", 0.2531, 0, 0.7308], ["O", "8j", 0.238, 0.3389, 0.7335]], "relaxed_in": "r²SCAN", "starting_structure": "a calculated one from the Alexandria database"}, "ground_state": {"method": "r²SCAN", "program": "dft", "energy_above_hull_meV_per_atom": 0, "magnetic_order": "none"}, "run_times": {"this_property": ["r²SCAN single point with band energies, 5 runs (12 atoms, 100 k-points): from 5 s (bands at 252 k-points) to 9 s (bands at 320 k-points) on 16 vCPUs, summing to 34 s.", "r²SCAN single point with band energies (12 atoms, 100 k-points, bands at 1 k-point): 9 s on 4 vCPUs (Intel Xeon).", "BoltzTraP2, band interpolation and Boltzmann transport (12 atoms, 5 bands, 660 irreducible k-points): 14 s on 4 vCPUs (AMD EPYC).", "Together these used 11 vCPU-minutes."]}}